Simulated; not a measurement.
{"formula": "CdPdF6", "space_group": "R-3", "property": "lattice thermal conductivity", "of": {"temperature_K": 300}, "method": {"name": "the phonons' Boltzmann equation with three-phonon, four-phonon and isotope scattering, and wave-like tunnelling between branches, on forces from r²SCAN", "program": "The DFT code, phono3py 4.13 and FourPhonon 1.3, with our own scripts for the force constants", "known_error": "In our test of r²SCAN near 300 K on 44 crystals that are bonded in three dimensions, it lay typically 13% above single crystals' measured values and 50% above polycrystals', and one in ten was off by a factor of 2."}, "notes": ["The crystal is taken as perfectly ordered, and any mixing of its elements on one kind of site, as in a solid solution, would usually lower the conductivity, and greatly if their masses differ widely.", "The conductivity is a mean over directions, for the perfect lattice as it is at 0 K, whether or not that survives to this temperature.", "The force constants were fitted to the forces in 170 randomly displaced supercells, with Born charges found by perturbation theory with r²SCAN.", "The strongest bonds set the cubic forces' share, which says little of a loosely held atom.", "The carriers' medians are weighted by the heat that each mode carries, and that of the free path needn't be the product of the other two. These medians follow whichever modes still carry the heat, so more scattering can raise them.", "Branches are counted from the lowest at each wavevector.", "The phonons' mesh has 1,089 wavevectors, and a listed mode's share of the heat is that of all its equivalent wavevectors together. The modes nearest Γ also stand for the longer waves that the mesh misses, so their shares, and those of the lowest frequencies, depend on the mesh. The four-phonon rates are sampled at random, so the lifetime and share of a mode that is scattered mostly that way can be far off.", "Tunnelling between branches is in the conductivity, and is left out of the shares of the heat and of the medians.", "Wavevectors q are in the reciprocal axes of the conventional cell.", "The remaining notes are on the crystal's structure and ground state.", "In our tests on compounds of Rh, Ir, Pd, Pt or Au with oxygen or a halogen, the gap in r²SCAN was typically 30 to 50% narrower than HSE06's, which may itself be too wide."], "structure": {"cell": {"a": 5.085, "c": 14.476}, "sites": [["Cd", "3a", 0, 0, 0], ["Pd", "3b", 0, 0, 0.5], ["F", "18f", 0.0217, 0.3673, 0.0892]], "relaxed_in": "r²SCAN", "starting_structure": "a calculated one from the Materials Project"}, "values": {"conductivity_W_per_m_K": 2.8, "conductivity_by_axis_W_per_m_K": {"a": 2.5, "b": 2.5, "c": 3.5}, "isotopically_pure_conductivity_W_per_m_K": 2.8, "conductivity_in_100_nm_grains_W_per_m_K": 2.2, "conductivity_by_axis_within_one_100_nm_grain_W_per_m_K": {"a": 2.0, "b": 2.0, "c": 2.6}, "frequency_below_which_heat_is_carried_in_100_nm_grains_cm-1": {"50%": 42, "90%": 126}, "percent_of_heat_by_the_lowest_three_branches_in_100_nm_grains": 81, "lattice_thermal_diffusivity_mm2_per_s": 1.1, "isochoric_heat_capacity_MJ_per_m3_K": 2.54, "heat_carriers": {"median_free_path_nm": 22, "median_speed_km_per_s": 2.7, "median_lifetime_ps": 7.8, "percent_of_heat_capacity_that_carries_half_the_heat": 0.91}, "frequency_below_which_heat_is_carried_cm-1": {"50%": 35, "90%": 109}, "percent_of_heat_by_frequency_cm-1": {"0 to 20": 21, "20 to 40": 38, "40 to 60": 21, "60 to 80": 6, "80 to 100": 2, "100 to 120": 4, "120 to 140": 2, "140 to 160": 1, "160 to 180": 0, "over 180": 5}, "percent_of_heat_by_branch": {"1": 32, "2": 35, "3": 18, "4": 3, "5": 3, "6": 3, "7 to 24": 7}, "modes_that_carry_the_most_heat": [{"branch": 2, "at": "q = (1/11, 0, 0)", "equivalent_wavevectors": 6, "frequency_cm-1": 17, "speed_km_per_s": 3.9, "lifetime_ps": 39, "percent_of_heat": 7.8}, {"branch": 3, "at": "q = (1/11, 0, 0)", "equivalent_wavevectors": 6, "frequency_cm-1": 23, "speed_km_per_s": 4.0, "lifetime_ps": 25, "percent_of_heat": 5.5}, {"branch": 1, "at": "q = (1/11, 0, 0)", "equivalent_wavevectors": 6, "frequency_cm-1": 10, "speed_km_per_s": 3.1, "lifetime_ps": 34, "percent_of_heat": 4.3}, {"branch": 2, "at": "q = (0, 1/11, 1/3)", "equivalent_wavevectors": 6, "frequency_cm-1": 19, "speed_km_per_s": 2.8, "lifetime_ps": 28, "percent_of_heat": 3.0}, {"branch": 3, "at": "q = (0, 0, 1/3)", "equivalent_wavevectors": 2, "frequency_cm-1": 28, "speed_km_per_s": 3.5, "lifetime_ps": 29, "percent_of_heat": 2.0}, {"branch": 2, "at": "q = (1/11, 0, 1/3)", "equivalent_wavevectors": 6, "frequency_cm-1": 28, "speed_km_per_s": 3.4, "lifetime_ps": 13, "percent_of_heat": 1.9}, {"branch": 1, "at": "q = (1/11, 1/11, 1/3)", "equivalent_wavevectors": 6, "frequency_cm-1": 25, "speed_km_per_s": 2.9, "lifetime_ps": 19, "percent_of_heat": 1.7}, {"branch": 2, "at": "q = (1/11, 1/11, 0)", "equivalent_wavevectors": 6, "frequency_cm-1": 31, "speed_km_per_s": 3.8, "lifetime_ps": 10, "percent_of_heat": 1.6}], "heat_capacity_weighted_anharmonic_linewidth_percent_of_frequency": 4.0, "cubic_forces_at_classical_thermal_displacements_percent_of_harmonic": 18, "four_phonon_percent_of_heat_carrying_phonons_scattering": 18, "tunnelling_percent_of_conductivity": 9}, "ground_state": {"method": "r²SCAN", "program": "dft", "energy_above_hull_meV_per_atom": 0, "magnetic_order": "none"}, "notes_on_the_results": {"notes": ["The conductivity would be 22% higher without four-phonon scattering, and 1% higher in the relaxation-time approximation.", "Our own correction for the longest sound waves, which phono3py's mesh samples poorly, gives 12% of the conductivity.", "The grains' walls are taken to scatter every phonon. The conductivity in grains includes 0.26 W/(m K) of tunnelling, which was calculated again with the walls' scattering added to the modes' widths. The values by axis within one grain include tunnelling.", "Tunnelling isn't calculated again for the mean values without four-phonon scattering and with one isotope of each element, but is held at 0.26 W/(m K).", "By the fitted force constants, the lowest optical mode at Γ is 122 cm⁻¹, with 100% of its kinetic energy on F; and the lowest mode of the waves that double the cell, at q = (0, 1/2, 1), is 42 cm⁻¹, moving the atoms mostly perpendicular to c, with 39% of its kinetic energy on Cd, 31% on Pd and 30% on F. A mode can be low because its atoms are heavy, so these shares needn't show which atom is held most loosely.", "A separate calculation of its harmonic spectrum, by frozen waves, found no imaginary mode at its own wavevectors."]}, "run_times": {"this_property": ["Drawing of randomly displaced supercells: 2 s on 4 vCPUs (AMD EPYC).", "r²SCAN single point, 174 runs: from 8 s (24 atoms, 12 k-points) to 31 s (40 atoms, 12 k-points) on 4 vCPUs (AMD EPYC), summing to 51 min.", "r²SCAN DFPT permittivity and Born charges with their ground state (8 atoms, 162 k-points, further k-points of its own for the field's response): 9 s on 16 vCPUs (AMD EPYC).", "phono3py and FourPhonon, phonon Boltzmann transport with three-phonon scattering and randomly sampled four-phonon processes, after a fit of force constants to given forces (8 atoms, 1,089 three-phonon q-points): 2.8 min on 16 vCPUs (Intel Xeon).", "Together these used 4.2 vCPU-hours."]}}